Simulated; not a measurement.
{"formula": "Sr2Au4ZnGa3", "space_group": "P-4m2", "property": "Mössbauer parameters", "of": {"nucleus": "197Au"}, "method": {"name": "r²SCAN", "program": "dft", "known_error": "Those of linear gold(I) were 11 to 38% too small, and those of square-planar gold(III) up to 1.9 mm/s off, most of all where the measured one is near zero."}, "notes": ["Spin–orbit coupling is left out, which can move the gradients at and beside Au. In our tests it moved some heavy elements' by next to nothing, and Bi's in Bi₂Se₃ by over half.", "The line was fitted to shifts from −1.47 to +2.45 mm/s, so one outside that range may be further off."], "values": {"sites": {"Au1": {"isomer_shift_mm_per_s": null, "quadrupole_splitting_mm_per_s": 0.82, "Vzz_1e21_V_per_m2": 7.7, "asymmetry": 0, "Vzz_axis": "along c"}, "Au2": {"isomer_shift_mm_per_s": null, "quadrupole_splitting_mm_per_s": 0.71, "Vzz_1e21_V_per_m2": 6.67, "asymmetry": 0, "Vzz_axis": "along c"}, "Au3": {"isomer_shift_mm_per_s": null, "quadrupole_splitting_mm_per_s": 1.17, "Vzz_1e21_V_per_m2": 10.3, "asymmetry": 0.62, "Vzz_axis": "at right angles to c"}}}, "structure": {"cell": {"a": 4.538, "c": 10.364}, "sites": [["Sr", "2g", 0, 0.5, 0.2507], ["Au", "1a", 0, 0, 0], ["Au", "1b", 0.5, 0.5, 0], ["Au", "2g", 0, 0.5, 0.6263], ["Zn", "1c", 0.5, 0.5, 0.5], ["Ga", "1d", 0, 0, 0.5], ["Ga", "2g", 0, 0.5, 0.874]], "relaxed_in": "r²SCAN", "starting_structure": "a calculated one from the Alexandria database"}, "ground_state": {"method": "r²SCAN", "program": "dft", "energy_above_hull_meV_per_atom": 0, "magnetic_order": "none"}, "notes_on_the_results": {"notes": ["The parameters are for atoms at rest. Velocities are for the γ ray of 77.3 keV. The splitting has the sign of eQVzz, for the ground level's tabulated quadrupole moment Q of +547 mb (Stone, IAEA, INDC(NDS)-0833, 2021). A site's number counts its element's sites in the structure's order.", "At Au1 the isomer shift comes out as +3.78 mm/s.", "At Au2 the isomer shift comes out as +3.73 mm/s.", "At Au3 the isomer shift comes out as +4.95 mm/s.", "By Löwdin's projections in the DFT code, Au1's d orbitals hold 9.61 electrons, and dxy + dx²−y² − (dxz + dyz)/2 − dz² is 0.00, with z along the axis of Vzz; Au2's d orbitals hold 9.61 electrons, and dxy + dx²−y² − (dxz + dyz)/2 − dz² is 0.00, with z along the axis of Vzz; Au3's d orbitals hold 9.62 electrons, and dxy + dx²−y² − (dxz + dyz)/2 − dz² is −0.04, with z along the axis of Vzz. These counts move charge from anions to cations, so they compare only between sites with like neighbours, and to about 0.03 electron. A positive imbalance makes Vzz more positive, but uneven p orbitals, which aren't counted, often outweigh it.", "The isomer shift is against a source in Pt, from the density at the nucleus by a straight line that is fitted to the measured shifts of 12 sites. It misses those by nearly a fifth of their range, so the shift isn't given as a value."]}, "run_times": {"this_property": ["r²SCAN single point with electric field gradients (10 atoms, 1,960 k-points): 1.7 min on 4 vCPUs (Intel Xeon).", "r²SCAN single point with electric field gradients on a coarser k-mesh as a check (10 atoms, 864 k-points): 56 s on 4 vCPUs (Intel Xeon).", "r²SCAN single point (10 atoms, 432 k-points): 51 s on 4 vCPUs (AMD EPYC).", "Together these used 14 vCPU-minutes."]}}